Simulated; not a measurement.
{"formula": "Rb3Nb(O2)4", "space_group": "I-42m", "property": "spin–orbit splittings at the band edges", "method": {"name": "r²SCAN with spin–orbit coupling", "program": "dft", "known_error": "In our tests on 11 semiconductors with no atom heavier than tellurium, r²SCAN's split-off energies were typically 5% under the measured ones (in Carrier and Wei, arXiv:cond-mat/0403409), while its gaps are usually too narrow, and its spin splittings have had only one test against measurement (Sakano et al., arXiv:1205.3005)."}, "notes": ["The bands, and so the gap, were made self-consistent with spin–orbit coupling, with no atom moved.", "Coordinates of k are in the reciprocal axes of the conventional cell.", "The remaining notes are on the crystal's structure and ground state.", "In a wide-gap oxide of Ti, V, Nb, Ta, Mo or W, the gap in r²SCAN is typically 0 to 15% below the measured edge of absorption, by our tests."], "values": {"r²SCAN_gap_without_the_coupling_eV": 3.33, "r²SCAN_gap_with_the_coupling_eV": 3.33, "valence_top_at": "near k = (0.5, 0.5, 0.04)", "conduction_bottom_at": "zone-boundary point k = (0, 0, 1)", "valence_spin_splitting_meV": 0, "valence_spin_splitting_coefficient_α_eV_Å": "under 0.05", "conduction_spin_splitting_meV": 0, "conduction_spin_splitting_coefficient_α_eV_Å": "under 0.05"}, "structure": {"cell": {"a": 7.1, "c": 7.961}, "sites": [["Rb", "2a", 0, 0, 0], ["Rb", "4d", 0, 0.5, 0.25], ["Nb", "2b", 0, 0, 0.5], ["O", "8i", 0.1353, 0.1353, 0.3149], ["O", "8i", 0.2045, 0.2045, 0.4795]], "relaxed_in": "r²SCAN", "starting_structure": "a calculated one from the Materials Project"}, "ground_state": {"method": "r²SCAN", "program": "dft", "energy_above_hull_meV_per_atom": 79, "magnetic_order": "none"}, "notes_on_the_results": {"notes": ["Without the coupling, neither edge is a threefold level that lies clear of the other bands, so no split-off energy is given.", "Spins at the valence edge: the band's two branches lie within 1 meV of each other. Near the zone-boundary point k = (0.5, 0.5, 0) they have no splitting that is linear in k, or one with a coefficient under 0.05 eV Å.", "Spins at the conduction edge: the band's two branches lie within 1 meV of each other. Near the zone-boundary point k = (0, 0, 1) they have no splitting that is linear in k, or one with a coefficient under 0.05 eV Å. The fit gives about 0.007, which is too small to be resolved here."]}, "run_times": {"this_property": ["r²SCAN+SOC single point with band energies (12 atoms, 75 k-points, with a search for the band edges over many further k-points): 19 s on 16 vCPUs (AMD EPYC)."]}}